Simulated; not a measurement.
{"formula": "PbGaF5", "space_group": "C2/c", "property": "electric field gradients and quadrupole couplings", "method": {"name": "r²SCAN", "program": "dft", "known_error": "In our tests on 74 crystals, 83 quadrupole couplings of various elements lay typically 10% from the measured ones, and within 25% four times in five, though small ones can be far off."}, "notes": ["The gradients are for atoms at rest. Vzz is the tensor's principal value of largest size. A coupling is the size of eQVzz/h, for the isotope's tabulated quadrupole moment Q (Stone, IAEA, INDC(NDS)-0833, 2021). A site's number counts its element's sites in the structure's order.", "Spin–orbit coupling is left out, which can move the gradients at and beside Pb. In our tests it moved some heavy elements' by next to nothing, and Bi's in Bi₂Se₃ by over half.", "We haven't compared a gradient at Pb with measurement, so the known error doesn't cover it.", "The remaining notes are on the crystal's structure and ground state.", "Without spin–orbit coupling, the gap in r²SCAN of a halide of Tl or Pb is typically about 10% too narrow.", "With spin–orbit coupling a gap in r²SCAN is usually too narrow, so it needn't be nearer the real one than the gap without."], "caution": "Some of these results are doubtful; see the notes after them.", "structure": {"cell": {"a": 8.624, "b": 6.768, "c": 7.726, "beta": 109.41}, "sites": [["Pb", "4e", 0, 0.4661, 0.25], ["Ga", "4a", 0, 0, 0], ["F", "4e", 0, 0.0567, 0.25], ["F", "8f", -0.0427, 0.2737, 0.9457], ["F", "8f", 0.2216, -0.0515, 0.5766]], "relaxed_in": "r²SCAN", "starting_structure": "a calculated one from the Alexandria database"}, "values": {"sites": {"Pb": {"Vzz_1e21_V_per_m2": -9.46, "asymmetry": 0.88}, "Ga": {"Vzz_1e21_V_per_m2": -7.23, "asymmetry": 0.87, "Vzz_axis": "towards a neighbouring F", "isotope": "69Ga", "quadrupole_coupling_size_MHz": 29.9, "highest_NQR_line_MHz": 16.7}, "F1": {"Vzz_1e21_V_per_m2": 12.6, "asymmetry": 0.36}, "F2": {"Vzz_1e21_V_per_m2": 9.43, "asymmetry": 0.5}, "F3": {"Vzz_1e21_V_per_m2": 12.1, "asymmetry": 0.05}}}, "ground_state": {"method": "r²SCAN", "program": "dft", "energy_above_hull_meV_per_atom": 37, "magnetic_order": "none"}, "notes_on_the_results": {"notes": ["By Löwdin's projections, Ga's p orbital along the axis of Vzz holds 0.37 electrons, and the two across it 0.37 each on average. These counts move charge from anions to cations, so they compare only between sites with like neighbours, and to about 0.03 electron. In our tests an imbalance of under 0.2 electron followed the gradient poorly.", "Where the asymmetry is near 1, Vzz's sign and axis say little.", "The remaining notes are on the crystal's structure and ground state.", "The crystal's relaxation moved far from the starting structure.", "The crystal lies 37 meV per atom above another structure of this formula, one built by analogy with a form of BaGaF₅, in space group P2_12_12_1."]}, "run_times": {"this_property": ["r²SCAN single point with electric field gradients (14 atoms, 192 k-points): 24 s on 4 vCPUs (Intel Xeon).", "r²SCAN single point (14 atoms, 192 k-points): 33 s on 4 vCPUs (Intel Xeon).", "Together these used 3.8 vCPU-minutes."]}}